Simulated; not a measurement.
{"formula": "AuSbTe", "space_group": "C2/c", "property": "quasiparticle band gap", "method": {"name": "G₀W₀ from HSE06, without phonons or spin–orbit coupling, but for the values that name the coupling", "program": "dft", "known_error": "In our tests on six crystals whose gaps in r²SCAN are too narrow to start from, G₀W₀ from HSE06 without spin–orbit coupling was 0.1 to 0.5 eV wider than the measured gap."}, "notes": ["For the gap with spin–orbit coupling, each band edge is moved as the coupling moves it in r²SCAN.", "The DFT code gives the quasiparticle levels, and our own scripts extrapolate them in plane waves and k-points and interpolate them onto a denser mesh of k-points.", "Coordinates of k are in the reciprocal axes of the conventional cell."], "values": {"band_gap_eV": 0.51, "gap_type": "indirect", "valence_top_at": "near k = (0.94, 0.26, −0.07)", "conduction_bottom_at": "zone-boundary point k = (0.5, 0.5, −0.5)", "least_direct_gap_eV": 0.75, "least_direct_gap_at": "near k = (0.77, 0.26, −0.48)", "numerical_error_eV": 0.06, "quasiparticle_weight_at_valence_top": 0.78, "quasiparticle_weight_at_conduction_bottom": 0.78, "gap_between_the_same_states_in_HSE06_eV": 0.45, "gap_between_the_same_states_with_bare_exchange_eV": 3.7, "band_gap_with_spin_orbit_eV": 0.46, "conduction_bottom_with_spin_orbit_at": "near k = (0.44, 0.47, −0.41)", "least_direct_gap_with_spin_orbit_eV": 0.69}, "structure": {"cell": {"a": 12.053, "b": 4.527, "c": 12.442, "beta": 106}, "sites": [["Au", "8f", 0.1282, 0.2249, 0.1273], ["Sb", "8f", 0.0296, 0.2185, 0.9045], ["Te", "8f", 0.1995, 0.1507, 0.3544]], "relaxed_in": "r²SCAN+rVV10", "starting_structure": "a calculated one from the Open Quantum Materials Database"}, "ground_state": {"method": "r²SCAN+rVV10", "program": "dft", "energy_above_hull_meV_per_atom": 0, "band_gap_eV": 0.23, "band_gap_with_spin_orbit_eV": 0.19, "magnetic_order": "none"}, "notes_on_the_results": {"notes": ["On 24 k-points, with the screening and the empty bands cut off at 100 eV, G₀W₀'s gap is an unconverged 0.42 eV. Extrapolating the mesh, from 9 and 24 points, changes that by +0.02 eV. Extrapolating the basis, by runs with harder PAW files and cutoffs of up to 260 eV on a coarser mesh, and by a remainder that is fitted to higher cutoffs in small cells, changes it by +0.07 eV. An edge lies between the mesh's points, where the correction is interpolated. The numerical error is about ±0.06 eV, mostly from the basis.", "With the coupling, r²SCAN's least direct gap is 0.48 eV. Its bands are taken not to be inverted, since the states on the gap's two sides don't exchange their weights on the elements."]}, "run_times": {"this_property": ["G₀W₀@HSE06 quasiparticle energies with their ground state, 3 runs (12 atoms): from 26 s (9 k-points, 841 bands, 100 eV screening cutoff) to 52 s (4 k-points, 909 bands, 105 eV screening cutoff) on 16 vCPUs, summing to 2.1 min.", "G₀W₀@HSE06 quasiparticle energies with their ground state, 2 runs (12 atoms): 44 s (24 k-points, 841 bands, 100 eV screening cutoff) and 2.4 min (4 k-points, 3,218 bands, 260 eV screening cutoff) on 60 vCPUs (Intel Xeon).", "G₀W₀@HSE06 quasiparticle energies with their ground state (12 atoms, 4 k-points, 841 bands, 100 eV screening cutoff): 98 s on 4 vCPUs (Intel Xeon).", "r²SCAN+rVV10 single point with band energies (12 atoms, 96 k-points, bands at 8 k-points): 13 s on 4 vCPUs (Intel Xeon 6975P-C).", "r²SCAN+rVV10 single point with band energies (12 atoms, 96 k-points, bands at 5 k-points): 6 s on 16 vCPUs (AMD EPYC).", "r²SCAN single point, 2 runs (12 atoms): 7 s (30 k-points) and 19 s (120 k-points) on 4 vCPUs (AMD EPYC).", "r²SCAN single point with band energies, 4 runs (12 atoms, 96 k-points): from 9 s (bands at 26 k-points) to 20 s (bands at 86 k-points) on 16 vCPUs, summing to 60 s.", "r²SCAN single point with band energies, 2 runs (12 atoms, 96 k-points, bands at 15 k-points): 17 to 22 s each on 4 vCPUs (AMD EPYC).", "r²SCAN+SOC single point with band energies, 2 runs (12 atoms, 48 k-points): 20 s (bands at 9 k-points) and 44 s (with a search for the band edges over many further k-points) on 16 vCPUs (AMD EPYC).", "r²SCAN single point with band energies, 2 runs (12 atoms): 14 s (48 k-points, bands at 9 k-points) and 17 s (96 k-points, bands at 4 k-points) on 4 vCPUs (AMD EPYC).", "Together these used 4.5 vCPU-hours."]}}